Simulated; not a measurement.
{"formula": "BaZn2GaAl", "space_group": "I4mm", "property": "optical response and colour of a metal", "method": {"name": "r²SCAN", "program": "dft", "known_error": "In our tests on 21 metals, its reflectance near 633 nm missed the measured one by 4 percentage points in the median, but by 19 to 28 in copper, TiN and AuAl₂, and in an earlier test by 38 in VN."}, "notes": ["The spectrum is that of independent particles, without local fields or spin–orbit coupling. The free electrons' damping isn't calculated, but taken as 0.1 eV. The transitions between bands are smeared by 0.1 eV, and their lifetimes, which would smooth peaks and dips, are left out.", "A reflectance is a flat surface's at normal incidence, and the colour is that of its mirror reflection in daylight. They and ε are means over polarisations. The film is free-standing and has that mean ε, and the sunlight is AM1.5G. The sphere is far smaller than the wavelength, and a value for a range is a mean over photon energy. The dip is the lowest clear local minimum from 390 to 750 nm, and its place is only rough.", "The lowest plasmon is taken as the first energy at which ε₁ rises through zero with an ε₂ under 2, or under 5 if that zero is sharp. The strongest peak of energy loss can lie far higher. Over 8 eV ε₁ often grazes zero, so the plasmon can be many eV wide, and another zero could have counted. Its energy hasn't been tested against measurement."], "values": {"unscreened_plasma_energy_of_free_electrons_eV": 5.4, "polarisation_of_plasmon_and_onset": "none, as they are those of the mean ε", "lowest_plasmon_eV": 11.38, "interband_onset_eV": null, "reflectance_percent": {"450 nm": 52, "550 nm": 54, "633 nm": 52, "650 nm": 50}, "permittivity_at_633_nm": {"ε1": 2.1, "ε2": 21}, "dip_in_reflectance": {"wavelength_nm": 720, "reflectance_percent": 46}, "interband_ε2": {"0.5 eV": 41, "0.75 eV": 22, "1 eV": 18, "1.25 eV": 19, "1.5 eV": 14, "2 eV": 20, "3 eV": 15, "5 eV": 4.3}, "colour_CIELAB": {"L*": 78, "a*": -2, "b*": 1, "C*": 2}, "sunlight_absorbed_by_an_opaque_piece_percent": 40, "daylight_through_a_10_nm_film_percent": 23, "width_of_hyperbolic_range_eV": 0.0, "absorption_of_a_small_sphere_in_water_um2_per_um3": {"400 to 700 nm": 15, "700 to 1350 nm": 7.9}, "mean_interband_ε2_from_800_to_2500_nm": 21}, "structure": {"cell": {"a": 4.535, "c": 10.85}, "sites": [["Ba", "2a", 0, 0, 0], ["Zn", "4b", 0, 0.5, 0.2477], ["Ga", "2a", 0, 0, 0.6219], ["Al", "2a", 0, 0, 0.373]], "relaxed_in": "r²SCAN", "starting_structure": "a calculated one from the Open Quantum Materials Database"}, "ground_state": {"method": "r²SCAN", "program": "dft", "energy_above_hull_meV_per_atom": 53, "magnetic_order": "none"}, "notes_on_the_results": {"notes": ["The free electrons' plasma energy is 5.40 eV (5.4 across c and 5.5 along c). The mean ε₁ first rises through zero at 1.66 eV, but with an ε₂ of 13 that is too damped to count as a plasmon. The lowest zero that is sharp, or has little loss, is the plasmon at 11.38 eV.", "Up to 8 eV, the mean ε₂ of the transitions between bands has a local peak of 20 at 2.0 eV. It is already over 1 at 0.3 eV, the lowest energy that is looked at, so no onset is given. A clear window, in which it stays under 1 just above the plasmon, is looked for only where the plasmon lies under 5 eV.", "At 633 nm, by axis, ε is 1.9 + 24i across c and 2.3 + 13i along c. Depending on the polarisation, it reflects 55% across c and 44% along c, a contrast of 11 points.", "Between 0.5 and 5 eV, a small sphere of it in water absorbs with its most prominent peak at 1.63 eV, where its cross-section for each volume is 14 μm² per μm³ and ε is −3.2 + 8.8i for the polarisation that absorbs most. By 5 eV that cross-section has risen further, to 119. The sphere's plasmon needs ε₁ near −3.5 and a small ε₂.", "From 2.03 eV to 2.39 eV, ε₁ is negative for one polarisation and positive for another, and that is the widest of several such stretches. But to count as hyperbolic it has to be larger in size than ε₂ in both, and no such range is 0.05 eV wide. Within that stretch it comes nearest at 2.11 eV, where ε is −2.0 + 23i across c and 1.2 + 14i along c."]}, "run_times": {"this_property": ["r²SCAN single point with independent-particle optics (5 atoms, 512 k-points, 64 bands, k·p interpolation between the k-points): 50 s on 4 vCPUs (AMD EPYC)."]}}